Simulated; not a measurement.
{"material": "amorphous TiO₂", "defect": "P in place of Ti", "method": "These results are calculated by density functional theory, in the hybrid HSE06 unless a key names another functional. The film is modelled by 6 periodic cells, with no surface, which were chosen from 8 for a low energy and a wide gap. First the learned potential PET-MAD-S 1.6 quenched them from the melt at about 50 K/ps, with springs to keep hot anions from pairing. r²SCAN then aged each by keeping whichever of over 100 local disturbances lowered it, and r²SCAN+rVV10 relaxed it to zero stress. Plain r²SCAN then relaxed its atoms once more. Each site is a random Ti atom of a cell. The film only relaxes about the defect, and isn't melted or annealed with it, so an impurity that was there during growth may be bonded otherwise. Our plane-wave PAW DFT code relaxed each charge at fixed volume and spin, first in r²SCAN (500 eV) from distorted starts and from the neighbouring charges' structures, and then in HSE06 (450 eV) from the best of those, at Γ. Spin–orbit coupling and zero-point motion are left out. Charged cells have Kumagai and Oba's correction, and vertical levels that of Gake et al., both in our own code, with the film's dielectric constants from perturbation theory in r²SCAN, at Γ in one to three of its cells.", "known_error": "In our tests, mostly on vacancies, H and main-group guests in oxides and nitrides, a site's thermodynamic level in HSE06 moved by 0.05 eV in VASP at the same structures (root mean square), by 0.2 in a cell four times as large, and by 0.2 with 60% more starts, which moved a mean of six sites by 0.1. Most hardly moved, and a few by 1 eV or more. Those starts moved HSE06's vertical levels by 0.4 eV, and formation energies in both HSE06 and r²SCAN by 0.2, apart from two sites in Si₃N₄. Where we compared them, HSE06's gaps of such cells lay from about 1.5 eV under measured ones (SiO₂ and AlN) to about 1 over (Nb₂O₅), so whether a level near an edge is in a real film's gap isn't settled.", "check_against_measurements": "In HSE06, eleven vertical levels in amorphous oxides were 0.9 eV from measured absorption, photoemission and detrapping energies (root mean square), which misses our bar of 0.6, though an absorption also has the attraction that these leave out. The error in a change was 1.2 eV, against 2.1 for predicting none. HSE06's thermodynamic levels in two silicate glasses failed against redox potentials in melts: under 80% of pairs were in order, and changes were worse than predicting none. A melt compensates each charge and these cells don't, and the errors follow the defect's charge, by about 1 eV for each unit.", "definitions": "A level is the Fermi level at which two relaxed charges are equal in energy, whatever barrier lies between them. A vertical level keeps the atoms of its first charge, and has no attraction between electron and hole. Each method's edges are its own highest filled and lowest empty levels of the same cell with nothing added. They can be tail states, and they and the film's own traps can lie on the miscoordinated atoms that a fast quench leaves. U is the level at which a charge gains an electron less that at which it loses one. It is given only at sites where every carrier is on or beside the defect, and the spin on the P changes in both steps with no bond between anions made or broken, so its mean needn't be the difference of the mean levels. A carrier counts as spread if under about half of it lies in a sphere of 15 atoms' volume. So small a cell can't hold a shallow, hydrogen-like state. A state with no unpaired electron is spin-restricted. Each method has its own state of each charge, which is the lowest that it found, except that one with a spread carrier has to be 0.7 eV lower to count, and one with a carrier trapped elsewhere 0.5 eV. Charges that weren't tried can be lower, as the film itself can trap further carriers. A bond is any contact within 0.45 Å of the covalent radii's sum that no third atom bridges at over 80°. Formation energies have the Fermi level at the method's own valence edge, and exchange atoms with black P and ω-Ti. They leave out what the glass itself gained, where undoing the defect shows a gain. If the P held all the change, its formal valence would be the charge plus 4. An atom's spin or share is that in its Voronoi cell.", "charges_tried": ["+1", "0", "−1"], "site": "2 of 6", "place_angstrom": [6.54, 6.63, 0.21], "bonds_of_the_Ti_that_was_there_in_r2scan": "O at 1.79, O at 1.89, O at 1.93, O at 1.98, O at 2.21, O at 2.27 Å", "the_host_cells_atoms_by_number_of_bonds_in_r2scan": {"O": {"2": 16, "3": 46, "4": 10}, "Ti": {"5": 8, "6": 26, "7": 2}}, "structure_before_relaxing_made_from_the_r2scan_host": {"lattice_angstrom": [[10.793, -0.065, -0.27], [-0.067, 10.968, -0.284], [-0.276, -0.288, 10.715]], "positions_angstrom": {"O1": [7.68, 6.9, 1.8], "O2": [7.91, 8.21, 5.47], "O3": [10.62, 1.47, -0.19], "O4": [2.48, 8.18, 9.56], "O5": [7.06, 0.1, 5.81], "O6": [9.34, 9.24, 10.44], "O7": [0.48, 2.34, 2.52], "O8": [8.64, 2.74, 4.87], "O9": [9.69, 10.28, 5.7], "O10": [10.11, 0.92, 4.14], "O11": [2.57, 9.88, 7.36], "O12": [8.84, 8.46, 7.78], "O13": [8.07, 4.98, 10.7], "O14": [4.33, 8.24, 6.93], "O15": [4.32, 9.82, 9.29], "O16": [4.97, 2.05, 4.67], "O17": [9.86, 8.01, 3.84], "O18": [8.25, 10.81, 8.24], "O19": [2.88, 0.3, 4.16], "O20": [3.62, 3.24, 7.32], "O21": [2.43, 6.11, 8.13], "O22": [8.29, 9.58, 2.93], "O23": [10.29, 6.23, 5.7], "O24": [3.7, 8.66, 4.06], "O25": [3.19, 6.56, 1.28], "O26": [7.42, 1.4, 3.32], "O27": [0.3, 3.58, 5.52], "O28": [8.16, 3.48, 1.76], "O29": [2.38, 2.29, 10.95], "O30": [8.43, 4.74, 6.47], "O31": [6.6, 2.62, 6.76], "O32": [1.12, 6.57, 0.01], "O33": [5.7, 4.17, 8.3], "O34": [7.05, 7.51, 9.61], "O35": [1.03, 5.68, 3.93], "O36": [1.36, 1.11, 6.26], "O37": [6.39, 9.19, 7.71], "O38": [5.96, 7.65, 3.84], "O39": [5.81, 10.2, 2.46], "O40": [5.01, 2.38, 9.98], "O41": [9.69, 2.17, 7.36], "O42": [9.18, 0.67, 1.75], "O43": [7.97, 2.4, 9.58], "O44": [7.0, 10.34, -0.1], "O45": [4.77, 6.48, 9.31], "O46": [5.75, 0.61, 8.55], "O47": [2.72, 3.16, 4.46], "O48": [0.59, 8.34, 7.14], "O49": [8.39, 5.83, 3.86], "O50": [1.73, 4.38, 1.92], "O51": [5.93, 4.85, 0.42], "O52": [4.22, 0.58, 0.74], "O53": [0.42, 10.17, 2.49], "O54": [2.4, 7.18, 5.72], "O55": [1.58, -0.3, 0.36], "O56": [0.13, 0.1, 8.54], "O57": [4.55, 3.57, 2.22], "O58": [5.46, 7.79, 1.02], "O59": [10.3, 5.99, 1.4], "O60": [1.02, 9.45, 4.84], "O61": [9.71, 6.04, 8.53], "O62": [3.93, 5.65, 4.1], "O63": [3.25, 9.34, 1.69], "O64": [4.84, 5.87, 6.65], "O65": [3.21, 4.57, 9.9], "O66": [4.19, 0.79, 6.79], "O67": [9.92, 4.03, 3.16], "O68": [1.45, 7.81, 3.03], "O69": [10.62, 3.69, 10.07], "O70": [6.11, 4.32, 4.86], "O71": [7.11, 6.44, 7.26], "O72": [6.73, 1.64, 0.95], "Ti73": [6.8, 1.71, 5.08], "Ti74": [9.37, 1.26, 8.88], "Ti75": [3.12, 1.49, 5.43], "Ti76": [2.88, 6.72, -0.52], "Ti77": [1.0, 2.9, 0.78], "Ti78": [0.69, 7.38, 4.84], "Ti79": [9.46, 4.66, 4.98], "Ti80": [4.55, 10.14, 7.52], "Ti81": [5.34, 11.38, 10.14], "Ti82": [0.75, 10.3, 6.89], "Ti83": [3.88, 4.9, 8.06], "Ti84": [4.17, 7.09, 5.09], "Ti85": [10.0, 9.93, 3.7], "Ti86": [7.85, 7.73, 3.62], "Ti87": [5.73, 7.37, 8.01], "Ti88": [4.15, 3.65, 0.41], "Ti89": [9.19, 2.19, 3.0], "Ti90": [4.51, 3.84, 3.96], "Ti91": [1.5, 6.31, 1.97], "Ti92": [8.02, 9.75, 6.44], "Ti93": [6.54, 4.63, 6.6], "Ti94": [3.15, 10.07, -0.01], "Ti95": [9.02, 6.75, 7.08], "Ti96": [10.62, 10.78, 0.53], "Ti97": [1.13, 3.84, 3.64], "Ti98": [7.22, 3.37, 0.14], "Ti99": [9.9, 5.3, 10.18], "Ti100": [4.94, 8.68, 2.54], "Ti101": [7.38, 0.04, 2.01], "Ti102": [5.18, 2.3, 7.91], "Ti103": [2.29, 7.95, 7.55], "Ti104": [10.45, 1.89, 5.76], "Ti105": [2.18, 9.62, 3.31], "Ti106": [7.88, 9.18, 9.34], "Ti107": [8.73, 5.3, 2.02], "P108": [6.54, 6.63, 0.21]}}, "gap_in_hse06_ev": 4.27, "gap_in_r2scan_ev": 3.01, "levels": [{"charges": "+1/0", "above_valence_edge_in_hse06_ev": 3.54, "below_conduction_edge_in_hse06_ev": 0.73, "above_valence_edge_in_r2scan_ev": 2.85, "notes_on_hse06": ["Here a carrier lies mainly on the film's atoms beyond the defect's first neighbours at charge 0, in a trap that the film has anyway or that the defect made."]}, {"charges": "0/−1", "above_valence_edge_in_hse06_ev": 3.71, "below_conduction_edge_in_hse06_ev": 0.56, "above_valence_edge_in_r2scan_ev": 3.03, "notes_on_hse06": ["Here a carrier lies mainly on the film's atoms beyond the defect's first neighbours at charge 0 and −1, in a trap that the film has anyway or that the defect made."]}], "states_in_hse06": [{"charge": "+1", "unpaired_electrons": 0, "lowest_of_the_charges_tried_at_fermi_levels": "below 3.54 eV", "formation_energy_in_r2scan_ev": 0.87, "correction_included_in_hse06_ev": -0.08, "bonds_of_the_added_P": "O at 1.52, O at 1.53, O at 1.57, O at 1.57 Å", "unpaired_electrons_tried_in_either_method": [0], "starts": {"HSE06": 1, "r²SCAN": 6}, "largest_force_ev_per_angstrom": 0.036, "relaxed_positions_of_atoms_that_moved_over_0.15_angstrom": {"O1": [7.84, 6.96, 1.55], "O12": [8.72, 8.36, 7.81], "O13": [8.44, 4.62, 10.71], "O32": [1.28, 6.49, 0.03], "O34": [7.04, 7.32, 9.88], "O37": [6.33, 9.15, 7.84], "O38": [6.06, 7.62, 3.61], "O40": [5.14, 2.54, 10.1], "O45": [4.55, 6.63, 9.16], "O48": [0.57, 8.42, 7.36], "O51": [6.33, 5.44, 0.29], "O54": [2.26, 7.18, 5.79], "O57": [4.69, 3.73, 2.14], "O58": [5.59, 7.79, 0.92], "O65": [3.33, 4.6, 9.99], "O69": [10.86, 3.62, 9.95], "Ti76": [3.07, 6.79, -0.45], "Ti84": [3.95, 7.07, 5.16], "Ti99": [10.11, 5.21, 10.14], "Ti107": [8.84, 5.22, 1.92], "P108": [6.74, 6.89, 0.44]}}, {"charge": "0", "unpaired_electrons": 1, "carriers": "some trapped elsewhere in the film", "lowest_of_the_charges_tried_at_fermi_levels": "above 3.54 eV and below 3.71 eV", "formation_energy_in_r2scan_ev": 3.71, "bonds_of_the_added_P": "O at 1.52, O at 1.53, O at 1.57, O at 1.57 Å", "atoms_with_most_spin": [{"atom": "Ti89", "spin": 0.78, "from_the_added_atom_angstrom": 5.9, "bonds": "O at 2.04, O at 2.04, O at 2.04, O at 2.06, O at 2.08, O at 2.11, O at 2.22 Å"}], "other_minima": [{"uncorrected_energy_over_this_in_hse06_ev": 0.15, "unpaired_electrons": 1}], "unpaired_electrons_tried_in_either_method": [1], "starts": {"HSE06": 2, "r²SCAN": 12}, "largest_force_ev_per_angstrom": 0.032, "relaxed_positions_of_atoms_that_moved_over_0.15_angstrom": {"O1": [7.82, 6.97, 1.56], "O9": [9.67, 10.14, 5.76], "O12": [8.71, 8.35, 7.81], "O13": [8.44, 4.65, 10.7], "O28": [8.02, 3.54, 1.82], "O32": [1.29, 6.49, 0.01], "O34": [7.04, 7.32, 9.88], "O37": [6.32, 9.15, 7.86], "O38": [6.03, 7.6, 3.62], "O40": [5.14, 2.55, 10.11], "O45": [4.55, 6.64, 9.15], "O48": [0.57, 8.42, 7.37], "O51": [6.33, 5.44, 0.28], "O54": [2.26, 7.19, 5.8], "O57": [4.67, 3.72, 2.15], "O58": [5.57, 7.78, 0.9], "O65": [3.33, 4.62, 10.0], "O69": [10.85, 3.62, 9.96], "Ti76": [3.07, 6.81, -0.44], "Ti84": [3.95, 7.07, 5.16], "Ti98": [7.35, 3.47, 0.09], "Ti99": [10.12, 5.22, 10.13], "P108": [6.74, 6.9, 0.44]}}, {"charge": "−1", "unpaired_electrons": 2, "carriers": "some trapped elsewhere in the film", "lowest_of_the_charges_tried_at_fermi_levels": "above 3.71 eV", "formation_energy_in_r2scan_ev": 6.75, "correction_included_in_hse06_ev": 0.12, "bonds_of_the_added_P": "O at 1.52, O at 1.53, O at 1.56, O at 1.57 Å", "atoms_with_most_spin": [{"atom": "Ti86", "spin": 0.83, "from_the_added_atom_angstrom": 3.5, "bonds": "O at 1.94, O at 2.03, O at 2.06, O at 2.07, O at 2.07, O at 2.19 Å"}, {"atom": "Ti89", "spin": 0.79, "from_the_added_atom_angstrom": 5.8, "bonds": "O at 2.02, O at 2.03, O at 2.04, O at 2.06, O at 2.09, O at 2.10, O at 2.26 Å"}], "other_minima": [{"uncorrected_energy_over_this_in_hse06_ev": 0.09, "unpaired_electrons": 2}, {"uncorrected_energy_over_this_in_hse06_ev": 0.3, "unpaired_electrons": 0}], "unpaired_electrons_tried_in_either_method": [0, 2], "starts": {"HSE06": 3, "r²SCAN": 20}, "largest_force_ev_per_angstrom": 0.038, "relaxed_positions_of_atoms_that_moved_over_0.15_angstrom": {"O1": [7.78, 6.92, 1.61], "O2": [7.73, 8.31, 5.49], "O13": [8.44, 4.65, 10.72], "O14": [4.37, 8.35, 6.81], "O28": [8.02, 3.54, 1.84], "O34": [7.06, 7.31, 9.93], "O37": [6.36, 9.17, 7.9], "O38": [5.78, 7.51, 3.84], "O39": [5.86, 10.05, 2.48], "O40": [5.15, 2.58, 10.11], "O45": [4.55, 6.68, 9.13], "O51": [6.3, 5.42, 0.27], "O55": [1.62, -0.18, 0.47], "O57": [4.69, 3.74, 2.15], "O65": [3.33, 4.65, 9.96], "O69": [10.87, 3.63, 9.99], "Ti76": [3.03, 6.84, -0.48], "Ti98": [7.35, 3.44, 0.1], "Ti99": [10.11, 5.22, 10.15], "P108": [6.72, 6.87, 0.45]}}]}